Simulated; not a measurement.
{"formula": "Fe2(SO4)3", "space_group": "P2_1/c", "property": "refractive index and optical absorption", "method": {"name": "r²SCAN+U by independent particles, moved to HSE06's gap, without excitons, local fields, phonons or spin–orbit coupling", "program": "dft", "known_error": "We have no test on magnets, and in our tests on 54 other crystals with direct gaps over 1.2 eV, it missed the refractive index measured below the gap by 3% on average."}, "notes": ["In a magnet one shift for all transitions is crude, and those within an ion's own shell, which colour many such crystals, are missing.", "The onsets share the error of HSE06's gap. In our tests on 44 magnetic insulators of 3d metals, HSE06 missed the measured gap, mostly an edge of absorption, by 0.7 eV on average, and was usually too wide.", "Coordinates of k are in the reciprocal axes of the conventional cell.", "The remaining notes are on the crystal's structure and ground state.", "In our tests on oxides, the gap in r²SCAN with a U missed measured ones by 0.5 eV on average, and was about as often too wide as too narrow.", "r²SCAN+U can choose the wrong magnetic order, or give one to a crystal that really has none."], "caution": "The crystal's structure or ground state is in some doubt; see the notes after the results.", "structure": {"cell": {"a": 8.328, "b": 8.586, "c": 14.247, "beta": 124.97}, "sites": [["Fe", "4e", 0.1323, 0.0338, 0.3835], ["Fe", "4e", 0.3683, 0.0344, 0.1152], ["S", "4e", 0.0364, 0.6159, 0.6453], ["S", "4e", 0.2552, 0.1197, 0.6511], ["S", "4e", 0.4567, 0.7477, 0.9946], ["O", "4e", 0.0343, 0.7269, 0.1859], ["O", "4e", 0.1077, 0.5029, 0.7388], ["O", "4e", 0.1177, 0.0814, 0.6811], ["O", "4e", 0.1633, 0.0898, 0.529], ["O", "4e", 0.1651, 0.0735, 0.9496], ["O", "4e", 0.1685, 0.6121, 0.6074], ["O", "4e", 0.2666, 0.6724, 0.9485], ["O", "4e", 0.3023, 0.213, 0.1758], ["O", "4e", 0.3843, 0.1343, 0.4382], ["O", "4e", 0.4336, 0.0235, 0.7194], ["O", "4e", 0.4594, 0.6902, 0.3989], ["O", "4e", 0.4853, 0.627, 0.5734]], "relaxed_in": "r²SCAN+U (U = 2.5 eV on Fe)", "starting_structure": "a measured one from the Crystallography Open Database"}, "values": {"refractive_index_at_long_wavelengths": 1.78, "electronic_permittivity": 3.19, "refractive_index_at_589_nm": 1.84, "birefringence_at_long_wavelengths": 0.007, "birefringence_at_589_nm": 0.009, "abbe_number": 16, "onset_of_direct_absorption_at_1_per_μm_eV": 3.71, "onset_above_band_gap_eV": 0.04, "onset_of_direct_absorption_at_10_per_μm_eV": 3.84, "direct_absorption_at_589_nm_per_μm": 0, "efficiency_of_an_ideal_solar_cell_0.5_μm_thick_by_direct_absorption_percent": 0.5}, "measured": ["Measured: refractive index 1.802 (at 589 nm, least principal value, biaxial form)."], "ground_state": {"method": "r²SCAN+U", "program": "dft", "energy_above_hull_meV_per_atom": 0, "magnetic_order": "ferrimagnetic"}, "notes_on_the_results": {"notes": ["Every transition is moved up by 1.12 eV, which makes the least direct gap 3.69 eV, as in HSE06. The band gap in HSE06 is 3.67 eV, and without a phonon or the flip of a spin nothing is absorbed between the two.", "The transition across r²SCAN+U's least direct gap, at the zone-boundary point k = (0.5, 0, 0), is weak: its Kane energy 2|p|²/m is 0.02 eV, as a mean over polarisations. That is summed over the 5 transitions within about 0.03 eV of the lowest. The first transition at that point whose mean Kane energy is 1 eV or more lies 0.54 eV higher.", "The polarisations' onsets lie close together: their spread, from where one reaches 1 per μm to where all do, is 0.04 eV.", "Up to 11 eV, the mean ε₂, smoothed by 0.1 eV, has peaks of 3.6 at 4.2 eV and 1.4 at 6.8 eV.", "The remaining notes are on the crystal's structure and ground state.", "Its volume ends 6% larger than in the measured structure from which it began, which is beyond the usual error.", "Its opposed Fe moments are equal, as in an antiferromagnet, and it counts as ferrimagnetic only because no symmetry relates their sites."]}, "run_times": {"this_property": ["HSE06 single point with band energies (68 atoms, 8 k-points, bands at 10 k-points, spin-polarised): 13 min on 32 vCPUs (Intel Xeon).", "r²SCAN+U single point with independent-particle optics (68 atoms, 60 k-points, 470 bands, k·p interpolation between the k-points, spin-polarised): 5.9 min on 16 vCPUs (AMD EPYC).", "r²SCAN+U single point with independent-particle optics (68 atoms, 60 k-points, 1 k-point for the optics, 141 empty bands, spin-polarised): 4.4 min on 16 vCPUs (AMD EPYC).", "Together these used 9.7 vCPU-hours."]}}